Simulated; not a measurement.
{"formula": "Ge4Se3S", "space_group": "Pmn2_1", "property": "pair of antisites", "of": {"defect": "S and Se on each other's sites", "charge": 0}, "method": {"name": "r²SCAN supercell, relaxed in a fixed cell", "program": "dft", "known_error": "It wasn't checked against measurement; in our tests larger cells changed it by up to 0.52 eV, and may change it by more where the two atoms aren't neighbours or leave their sites."}, "notes": ["Only the neutral defect was calculated, though in a crystal with a gap a charged one may cost less.", "An element's sites are numbered in the order in which the structure lists them."], "structure": {"cell": {"a": 11.241, "b": 5.733, "c": 5.728}, "sites": [["Ge", "2a", 0, 0.2075, 0], ["Ge", "2a", 0, 0.7789, 0.5245], ["Ge", "4b", 0.2488, 0.7232, 0.0049], ["Se", "2a", 0, 0.2253, 0.4562], ["Se", "4b", 0.2499, 0.2704, 0.9542], ["S", "2a", 0, 0.7882, 0.9498]], "relaxed_in": "r²SCAN", "starting_structure": "a calculated one from the Alexandria database"}, "values": {"energy_to_exchange_two_nearby_atoms_eV": null}, "ground_state": {"method": "r²SCAN", "program": "dft", "energy_above_hull_meV_per_atom": 94, "magnetic_order": "none"}, "notes_on_the_results": {"notes": ["Its energy isn't settled. The crystal itself has a lower form, into which the defect lets it relax. With both atoms back on their own sites, the supercell of 64 atoms relaxes to 6 meV per atom under the crystal, or 0.40 eV in all. There Ge has moved furthest, by 0.18 Å, and to within 0.1 Å the space group is Pc. In a supercell of 64 atoms that repeats every 11.5 Å, the calculation gave −0.02 eV for the exchange of S–Se2 (3.94 Å). The swap is set against the supercell relaxed without it, which lies 0.40 eV under the undistorted crystal. A lone swap's energy in this crystal may be very different, so nothing here counts as a value. A learned potential (PET-OMat) gave DFT its first guess.", "The remaining notes are on the crystal's structure and ground state.", "At its size, the gap in r²SCAN is typically 20 to 40% too narrow, by our tests, and can be under half the real one."]}, "run_times": {"this_property": ["The learned potential PET-OMat, relaxations of a supercell with an antisite pair (64 atoms, 8 defect positions): 40 s on 16 vCPUs (AMD EPYC).", "r²SCAN relaxation in a fixed cell, 9 runs (64 atoms, 4 k-points): from 29 s (6 steps) to 58 s (8 steps) on 16 vCPUs (AMD EPYC), summing to 6.2 min.", "r²SCAN single point, 21 runs (64 atoms): from 27 s (4 k-points, spin-polarised) to 1.7 min (3×3×3 k-mesh) on 16 vCPUs (AMD EPYC), summing to 17 min.", "r²SCAN single point, 2 runs (16 atoms): 14 s (16 k-points) and 29 s (108 k-points) on 4 vCPUs (AMD EPYC).", "Together these used 6.4 vCPU-hours.", "Its runs, timed or not, include those on the perfect crystal."]}}